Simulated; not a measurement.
{"formula": "C13H9ClCu2N4", "space_group": "P-1", "property": "orbital make-up of the electronic states", "method": {"name": "r²SCAN+rVV10, with Löwdin's projections of the states", "program": "our DFT code", "known_error": "In our tests on 61 crystals, our DFT code and VASP agreed within 0.05 eV on a centre and 1 point on a share nine times in ten, but another choice of orbitals often changes a share by 10 to 60% of itself, and typically moves a centre by 0.1 eV, or by 0.3 for an early metal's d and 0.7 for a metal's p."}, "notes": ["Our DFT code projects the states on free atoms' orbitals, made orthogonal by Löwdin's method, and our own script averages over energy, so counts and shares are approximate.", "A shell's centre is the mean energy of the middle 80% of its filled states, over all its element's atoms, and its marks are the means around their 10% and 90% points. Its count includes its share of the bonds, so a formally empty shell has one too.", "What a shell has below the lowest energy that is counted, as in the 2s bands of N, O and F, is left out, so its count can be short.", "Energies are from the valence-band top, and states are counted down to −12 eV. A shell may have gaps between its marks, so its centre is a mean and needn't be a level. Weight in a distant band can pull a mark far out, and the centre too.", "The shares of the highest filled and the lowest empty state are means over any states that are degenerate with them. Those within 0.3 eV can differ, since a flatter band nearby can outweigh that state.", "The rest of the states lies in shells that aren't named, such as most elements' outer s, or in no orbital, as between the atoms. Most metals' empty p shells aren't projected on, so their neighbours' counts and shares take in part of that weight.", "The remaining notes are on the crystal's structure and ground state.", "r²SCAN binds monovalent Cu in halides too weakly against divalent Cu and the metal, by 0.3 to 0.5 eV for each Cu atom in our tests against measurement. So it makes the real CuCl, CuBr and CuI unstable, and halides with less Cu too stable.", "r²SCAN+rVV10 puts Cu's and Ag's filled d levels too high, so such a compound's gap is typically 0.6 to 1.1 eV too narrow, and can close."], "values": {"filled_shells": {"Cu 3d": {"electrons_per_atom": 9.7, "centre_eV": -0.93, "lower_mark_eV": -3.0, "upper_mark_eV": -0.2}, "C 2p": {"electrons_per_atom": 2.5, "centre_eV": -5.86, "lower_mark_eV": -9.4, "upper_mark_eV": -2.4}, "N 2p": {"electrons_per_atom": 3.3, "centre_eV": -5.62, "lower_mark_eV": -9.3, "upper_mark_eV": -2.1}, "H 1s": {"electrons_per_atom": 0.6, "centre_eV": -7.0, "lower_mark_eV": -9.8, "upper_mark_eV": -4.7}, "Cl 3p": {"electrons_per_atom": 5.7, "centre_eV": -3.23, "lower_mark_eV": -4.0, "upper_mark_eV": -0.7}}, "shares_within_0.3_eV_of_the_valence_band_top_percent": {"Cu 3d": 70, "Cl 3p": 13, "N 2p": 6, "C 2p": 3, "the rest": 7}, "shares_within_0.3_eV_of_the_conduction_band_bottom_percent": {"C 2p": 58, "N 2p": 32, "Cu 3d": 4, "the rest": 6}, "shares_of_the_highest_filled_state_percent": {"Cu 3d": 71, "Cl 3p": 14, "N 2p": 5, "C 2p": 3, "the rest": 7}, "shares_of_the_lowest_empty_state_percent": {"C 2p": 51, "N 2p": 38, "Cu 3d": 3, "the rest": 8}}, "structure": {"cell": {"a": 8.542, "b": 9.174, "c": 9.701, "alpha": 62.84, "beta": 73.49, "gamma": 65.86}, "sites": [["Cu", "2i", 0.2274, 0.1952, 0.0833], ["Cu", "2i", 0.2369, 0.0205, 0.4602], ["C", "2i", 0.1275, 0.2479, 0.6659], ["C", "2i", 0.131, 0.201, 0.8222], ["C", "2i", 0.1785, 0.6027, 0.8651], ["C", "2i", 0.1868, 0.7191, 0.7119], ["C", "2i", 0.2552, 0.483, 0.1352], ["C", "2i", 0.2563, 0.3569, 0.3904], ["C", "2i", 0.2562, 0.3088, 0.5556], ["C", "2i", 0.258, 0.6024, 0.9731], ["C", "2i", 0.2785, 0.5026, 0.262], ["C", "2i", 0.341, 0.7261, 0.9173], ["C", "2i", 0.3445, 0.8374, 0.7626], ["C", "2i", 0.3796, 0.2679, 0.769], ["C", "2i", 0.3854, 0.3171, 0.6107], ["N", "2i", 0.2259, 0.3306, 0.186], ["N", "2i", 0.2259, 0.254, 0.3428], ["N", "2i", 0.2539, 0.212, 0.8752], ["N", "2i", 0.2681, 0.8364, 0.6591], ["H", "2i", 0.0248, 0.2365, 0.631], ["H", "2i", 0.0325, 0.1533, 0.9097], ["H", "2i", 0.1101, 0.5124, 0.8998], ["H", "2i", 0.1241, 0.7224, 0.6271], ["H", "2i", 0.2935, 0.6135, 0.2628], ["H", "2i", 0.4063, 0.7338, 0.9934], ["H", "2i", 0.4115, 0.9312, 0.7174], ["H", "2i", 0.4793, 0.2717, 0.8141], ["H", "2i", 0.4925, 0.3564, 0.5318], ["Cl", "2i", 0.1862, 0.9405, 0.2783]], "relaxed_in": "r²SCAN+rVV10", "starting_structure": "a measured one from the Crystallography Open Database"}, "ground_state": {"method": "r²SCAN+rVV10", "program": "our DFT code", "energy_above_hull_meV_per_atom": 244, "magnetic_order": "none"}, "notes_on_the_results": {"notes": ["The remaining notes are on the crystal's structure and ground state.", "Its volume ends 6% smaller than in the measured structure from which it began. The calculation leaves out thermal and zero-point expansion."]}, "run_times": {"this_property": ["Our DFT code, r²SCAN+rVV10 single point with density of states (58 atoms, 48 k-points, 392-point k-mesh for the density of states): 3.8 min on 16 vCPUs (AMD EPYC)."]}}